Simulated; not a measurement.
{"formula": "Na3AuS2", "space_group": "R-3c", "property": "lattice thermal conductivity", "of": {"temperature_K": 300}, "method": {"name": "the phonons' Boltzmann equation with three-phonon, four-phonon and isotope scattering, and wave-like tunnelling between branches, on forces from r²SCAN", "program": "The DFT code, phono3py 4.13 and FourPhonon 1.3, with our own scripts for the force constants", "known_error": "In our test of r²SCAN near 300 K on 44 crystals that are bonded in three dimensions, it lay typically 13% above single crystals' measured values and 50% above polycrystals', and one in ten was off by a factor of 2."}, "notes": ["The conductivity is a mean over directions, for the perfect lattice as it is at 0 K, whether or not that survives to this temperature.", "The force constants were fitted to the forces in 90 randomly displaced supercells, with Born charges found by perturbation theory with r²SCAN.", "The strongest bonds set the cubic forces' share, which says little of a loosely held atom.", "The carriers' medians are weighted by the heat that each mode carries, and that of the free path needn't be the product of the other two. These medians follow whichever modes still carry the heat, so more scattering can raise them.", "Branches are counted from the lowest at each wavevector.", "The phonons' mesh has 729 wavevectors, and a listed mode's share of the heat is that of all its equivalent wavevectors together. The modes nearest Γ also stand for the longer waves that the mesh misses, so their shares, and those of the lowest frequencies, depend on the mesh.", "Tunnelling between branches is in the conductivity, and is left out of the shares of the heat and of the medians.", "Wavevectors q are in the reciprocal axes of the conventional cell.", "The values leave out spin–orbit coupling.", "The remaining notes are on the crystal's structure and ground state.", "The gap in r²SCAN is typically 20 to 30% too narrow, by our tests."], "structure": {"cell": {"a": 7.591, "c": 16.68}, "sites": [["Na", "18e", 0.2837, 0, 0.25], ["Au", "6b", 0, 0, 0], ["S", "12c", 0, 0, 0.1384]], "relaxed_in": "r²SCAN", "starting_structure": "a measured one from the Crystallography Open Database"}, "values": {"conductivity_W_per_m_K": 2.0, "conductivity_by_axis_W_per_m_K": {"a": 1.6, "b": 1.6, "c": 2.7}, "isotopically_pure_conductivity_W_per_m_K": 2.0, "conductivity_in_100_nm_grains_W_per_m_K": 1.5, "conductivity_by_axis_within_one_100_nm_grain_W_per_m_K": {"a": 1.2, "b": 1.2, "c": 2.1}, "frequency_below_which_heat_is_carried_in_100_nm_grains_cm-1": {"50%": 42, "90%": 140}, "percent_of_heat_by_the_lowest_three_branches_in_100_nm_grains": 67, "lattice_thermal_diffusivity_mm2_per_s": 1.2, "isochoric_heat_capacity_MJ_per_m3_K": 1.68, "heat_carriers": {"median_free_path_nm": 24, "median_speed_km_per_s": 1.8, "median_lifetime_ps": 13, "percent_of_heat_capacity_that_carries_half_the_heat": 1.0}, "frequency_below_which_heat_is_carried_cm-1": {"50%": 34, "90%": 116}, "percent_of_heat_by_frequency_cm-1": {"0 to 20": 24, "20 to 40": 34, "40 to 60": 22, "60 to 80": 3, "80 to 100": 3, "100 to 120": 5, "120 to 140": 2, "140 to 160": 2, "160 to 180": 2, "over 180": 4}, "percent_of_heat_by_branch": {"1": 27, "2": 22, "3": 26, "4": 3, "5": 2, "6": 2, "7 to 36": 18}, "modes_that_carry_the_most_heat": [{"branch": 3, "at": "q = (1/9, 0, 0)", "equivalent_wavevectors": 6, "frequency_cm-1": 18, "speed_km_per_s": 3.1, "lifetime_ps": 55, "percent_of_heat": 6.1}, {"branch": 1, "at": "q = (1/9, 0, 0)", "equivalent_wavevectors": 6, "frequency_cm-1": 10, "speed_km_per_s": 1.8, "lifetime_ps": 170, "percent_of_heat": 5.9}, {"branch": 3, "at": "q = (0, 0, 1/3)", "equivalent_wavevectors": 2, "frequency_cm-1": 30, "speed_km_per_s": 4.3, "lifetime_ps": 38, "percent_of_heat": 3.6}, {"branch": 2, "at": "q = (1/9, 1/9, 1/3)", "equivalent_wavevectors": 12, "frequency_cm-1": 26, "speed_km_per_s": 2.0, "lifetime_ps": 36, "percent_of_heat": 2.6}, {"branch": 3, "at": "q = (0, 1/9, 1/3)", "equivalent_wavevectors": 6, "frequency_cm-1": 34, "speed_km_per_s": 3.9, "lifetime_ps": 15, "percent_of_heat": 2.5}, {"branch": 3, "at": "q = (1/9, 0, 1/3)", "equivalent_wavevectors": 6, "frequency_cm-1": 34, "speed_km_per_s": 3.9, "lifetime_ps": 14, "percent_of_heat": 2.4}, {"branch": 2, "at": "q = (1/9, 0, 1/3)", "equivalent_wavevectors": 6, "frequency_cm-1": 20, "speed_km_per_s": 2.2, "lifetime_ps": 41, "percent_of_heat": 2.3}, {"branch": 2, "at": "q = (0, 1/9, 1/3)", "equivalent_wavevectors": 6, "frequency_cm-1": 19, "speed_km_per_s": 2.1, "lifetime_ps": 40, "percent_of_heat": 2.0}], "heat_capacity_weighted_anharmonic_linewidth_percent_of_frequency": 3.8, "cubic_forces_at_classical_thermal_displacements_percent_of_harmonic": 25, "four_phonon_percent_of_heat_carrying_phonons_scattering": 8, "tunnelling_percent_of_conductivity": 11}, "ground_state": {"method": "r²SCAN", "program": "dft", "energy_above_hull_meV_per_atom": 0, "magnetic_order": "none"}, "notes_on_the_results": {"notes": ["The conductivity would be 8% higher without four-phonon scattering, and unchanged in the relaxation-time approximation.", "Our own correction for the longest sound waves, which phono3py's mesh samples poorly, gives 11% of the conductivity.", "The grains' walls are taken to scatter every phonon. The conductivity in grains includes 0.21 W/(m K) of tunnelling, which was calculated again with the walls' scattering added to the modes' widths. The values by axis within one grain include tunnelling.", "Tunnelling isn't calculated again for the mean values without four-phonon scattering and with one isotope of each element, but is held at 0.21 W/(m K).", "By the fitted force constants, the lowest optical mode at Γ is 58 cm⁻¹, moving the atoms mostly perpendicular to c, with 92% of its kinetic energy on Au; and the lowest mode of the waves that double the cell, at q = (0, 1/2, 1), is 39 cm⁻¹, moving the atoms mostly perpendicular to c, with 77% of its kinetic energy on Au, 12% on Na and 11% on S. Under 40 cm⁻¹ the fit can be off by tens of cm⁻¹, and can hide a weak instability. A mode can be low because its atoms are heavy, so these shares needn't show which atom is held most loosely.", "A separate calculation of its harmonic spectrum, by frozen waves, found no imaginary mode at its own wavevectors."]}, "run_times": {"this_property": ["Drawing of randomly displaced supercells: 2 s on 4 vCPUs (AMD EPYC).", "r²SCAN single point, 90 runs: from 10 s (36 atoms, 12 k-points) to 37 s (60 atoms, 18 k-points) on 16 vCPUs (AMD EPYC), summing to 23 min.", "r²SCAN single point, 4 runs (36 atoms, 9 k-points): 26 to 35 s each on 4 vCPUs (AMD EPYC), summing to 2.0 min.", "r²SCAN DFPT permittivity and Born charges with their ground state (12 atoms, 50 k-points, further k-points of its own for the field's response): 22 s on 16 vCPUs (AMD EPYC).", "phono3py and FourPhonon, phonon Boltzmann transport with three-phonon scattering and randomly sampled four-phonon processes, after a fit of force constants to given forces (12 atoms, 729 three-phonon q-points): 3.6 min on 16 vCPUs (AMD EPYC).", "Together these used 7.4 vCPU-hours."]}}